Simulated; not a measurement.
{"defect": "a vacancy of O", "place": "5.6 Å into the amorphous SiO₂ from interface 1, strained Si₀.₇₅Ge₀.₂₅(001) under SiO₂", "stack": "SiO₂ on strained Si₀.₇₅Ge₀.₂₅(001)", "series": ["the O vacancy in a stack of SiO₂ on strained Si₀.₇₅Ge₀.₂₅(001), by its depth at interface 1, strained Si₀.₇₅Ge₀.₂₅(001) under SiO₂"], "model": "The clean cell has 208 atoms and is 10.9 × 10.9 Å in the plane. It repeats 18 Å of Si₀.₇₅Ge₀.₂₅ and 12 Å of amorphous SiO₂, with no vacuum. In the plane the Si₀.₇₅Ge₀.₂₅ has r²SCAN's lattice constant of Si (a = 5.444 Å). The alloy is ordered, but its atoms that bond to the film's anions are all Si, and so are those that bear H. Its band edges are those of a 16-atom cell of another order, which in r²SCAN lay within 0.06 eV (about 10% of the gap) of the mean of six random 64-atom ones. The film is one small, fully bonded network of about 2.2 g/cm³, which stands in for the glass. The channel's atoms with one, two and three bonds to O number 2, 5 and 2 at interface 1, and 2, 5 and 0 at interface 2. The cell has the bonds of a model of SiO₂ on Si(001). That is one of 48 networks that were annealed by switching bonds under a model of springs, with six H atoms on chosen sorts of site. The learned potential PET-MAD relaxed the lowest, and r²SCAN chose among eight for a low energy, a clean gap, a small field in the channel and a usual density. The cell was aged until 47 anneals and pushes with PET-MAD proposed nothing that r²SCAN put 0.01 eV lower. r²SCAN then relaxed its atoms and its period. A real interface has many local structures, and this is only one. The disorder of so small a cell leaves a built-in field of about 0.5 V/nm in the film, in HSE06, which shifts its levels with depth. The alloy's order has two planes of pure Si and two of half Ge in turn, which a trend with depth will follow. The three planes beside interface 2 have no Ge.", "method": "Plane-wave PAW DFT in our DFT code, with waves that fade out about a cutoff of 510 eV and end at 561, the one k-point (¼, ¼, ¼) and 0.01 eV of Gaussian smearing. The meta-GGA r²SCAN and the screened hybrid HSE06 each relaxed all the atoms, at a fixed lattice. The learned potential PET-MAD, which knows no charge, relaxed 48 starts near this site and proposed 12 forms. Rough neutral single points, and then the relaxed states' orbitals, suggested which charges could be stable with the Fermi level between about -1.6 and 2.5 eV on HSE06's scale below. No charge past ±4 was tried, nor past ±2 in a cell that differs from the clean one only by an O atom or an added H. r²SCAN relaxed the likeliest forms, and some that were built by rule, with the charge +2, +1 or 0. In each charge that it held, it also relaxed any new form among the lowest two that another learned potential found from those forms and 32 or more distortions. That search had two rounds, whose starts and forms are counted together, repeats included. The second had more and other distortions, and handed up to twice as many forms to r²SCAN. HSE06 relaxed the lowest of them and further starts, with the charge 0. Each charge's lowest state was then solved again, in every functional, with a free spin and a search for lower electronic states. A charge counts only if it stays at the defect. Its periodic images are removed by this study's own solution of Komsa and Pasquarello's model, with a Gaussian charge and a fitted dipole between layers of calculated permittivity, lined up at the far atoms. As a check, HSE06 relaxed each state again in a cell of twice the area, without that search. A layer's band edges are calculated apart, in the same functional on a k-mesh, and lined up by the potential at its inner atoms. They are the bulk material's, and lack a thin layer's confinement, though a monolayer's are those of the lone sheet. A crystal's have r²SCAN's shift from spin–orbit coupling, which nothing else has, and a glass's lie in the tails of its bands. No energy has vibrations or temperature.", "known_errors": "Against 10 measured levels of dangling bonds at Si and SiC under SiO₂, HSE06 was 0.58 eV off on average (28% of the gap). That failed our check, as it did no better between like cases than predicting no change. On Si its +1/0 levels were on average 0.31 eV too low (28%), and its 0/−1 levels 0.13 eV too high (12%). On SiC those of a C adatom over a second-layer C, which may not be the measured centre, were 2.01 eV too high (62%). Against 46 measured levels of main-group defects in bulk crystals, placed in the middle of such stacks' channels, HSE06 gave a value for 43, and was 0.13 eV off on average (7% of the gap). That missed our marks, but beat predicting no change between like cases. Against 24 measured levels of transition metals placed likewise, HSE06 was 0.18 eV off on average (13% of the gap). That passed our check. Against 9 measured levels in insulators, which are less surely assigned, HSE06 gave a value for 7, and was 0.54 eV off on average (8% of the insulator's calculated gap), mostly too low. That missed our marks, but beat predicting no change between like cases. Against 36 measured valence offsets at insulators, HSE06 was 0.73 eV off on average (36% of their size), mostly too low. That missed our marks, but beat predicting no change between like cases. HSE06's isotropic hyperfine couplings were a median of 22% from 9 measured ones. That missed our marks, but beat predicting no change between like cases. A 4×4 k-mesh moved r²SCAN's formation energies of seven defects by up to 0.03 eV (about 1%) in a stack on Si that is 12 Å wide, and a Si vacancy's by 0.18 eV (about 5%) in one of 11 Å. The search for forms had one round unless the method says two, and it can miss a lower one, above all in a glass. After one round, a harder search put some charge over 0.1 eV lower in r²SCAN in 18 of 70 random defects, by 0.55 eV on average (19% of those formation energies) and up to 1.3. After two, a third round did so in 8 of 50 others, by 0.47 eV on average (23% of those formation energies) and up to 1.0. A state with fewer than two unpaired electrons had our DFT code's light search for lower electronic states, and its standard one lowered none of 180 such states. In 139 defects, VASP's r²SCAN levels on the same structures differed by 0.02 eV on average (0.8% of the first layer's HSE06 gap).", "notes": ["Other charges were tried only in r²SCAN, which gave none that HSE06 took up. This cell can't show a shallow level.", "The defect may have further levels in its own layer's wider gap, since a charge whose orbital lies in the bands of Si₀.₇₅Ge₀.₂₅ can't be kept on it here."], "conventions": "Edges, levels and orbitals count from each functional's own valence edge of Si₀.₇₅Ge₀.₂₅, where that layer comes nearest to the defect. A formation energy has the Fermi level there, and exchanges atoms with O₂ molecules. Atoms keep their numbers in the clean stack. The near atoms' places count from the defect's centre, with z across the layers. Each is at its periodic image nearest that, so a bond may cross the cell's edge. An IAO charge is an atom's charge in our DFT code's intrinsic atomic orbitals.", "the_site_in_the_clean_stack_in_HSE06": {"atoms": [{"atom": "O153", "bonds_angstrom": ["Si 1.617", "Si 1.619"], "bond_angles_degrees": [158.2], "iao_charge": -0.92}], "distances_between_its_neighbours_angstrom": [3.18]}, "band_edges_eV": {"HSE06": {"Si₀.₇₅Ge₀.₂₅": {"valence": 0.0, "conduction": 0.91}, "amorphous SiO₂": {"valence": -4.08, "conduction": 3.4}}, "HISS": {"Si₀.₇₅Ge₀.₂₅": {"valence": 0.0, "conduction": 1.17}, "amorphous SiO₂": {"valence": -4.6, "conduction": 3.95}}, "TASK": {"Si₀.₇₅Ge₀.₂₅": {"valence": 0.0, "conduction": 0.84}, "amorphous SiO₂": {"valence": -3.87, "conduction": 4.62}}, "r²SCAN": {"Si₀.₇₅Ge₀.₂₅": {"valence": 0.0, "conduction": 0.57}, "amorphous SiO₂": {"valence": -3.47, "conduction": 2.9}}, "G₀W₀ from HSE06, in the bulk crystal, on HSE06's scale, with no like correction to the defect's levels": {"known_error": "G₀W₀'s edges aren't shown to be better than the hybrids'. It has no vertex terms or vibrations, its gap of Si is 1.41 eV, or 26% over the 1.12 measured at room temperature, and a start from r²SCAN made seven crystals' gaps 6 to 15% narrower.", "Si₀.₇₅Ge₀.₂₅": {"valence": -0.55, "conduction": 0.63}}}, "lowest held charges as the Fermi level rises through the gap of Si₀.₇₅Ge₀.₂₅": {"HSE06": ["0"], "HISS": ["0"], "TASK": ["0"], "r²SCAN": ["0"]}, "charge_states": [{"charge": "0", "formation_energy_eV": {"HSE06": 5.85, "HISS": 6.4, "r²SCAN": 5.97}, "in_HSE06": {"net_spin_moment_mu_B": 0, "atoms": [{"atom": "Si118", "bonds_angstrom": {"O176": 1.612, "O194": 1.644, "O159": 1.651, "Si137": 2.52}, "bond_angles_degrees": [105.8, 106.0, 107.3, 107.6, 107.8, 121.7], "iao_charge": 1.4, "iao_charge_in_the_clean_stack": 1.86}, {"atom": "Si137", "bonds_angstrom": {"O198": 1.631, "O193": 1.637, "O201": 1.648, "Si118": 2.52}, "bond_angles_degrees": [102.2, 102.5, 109.4, 109.5, 112.9, 120.2], "iao_charge": 1.4, "iao_charge_in_the_clean_stack": 1.85}], "distances_across_the_defect_angstrom": {"Si118–Si137": 2.52}, "new_bonds_angstrom": {"Si118–Si137": 2.52}, "largest_move_of_a_host_atom_angstrom": {"within 5 Å": 0.43, "beyond": 0.41}, "included_correction_for_periodic_images_eV": 0.0, "near_atoms_angstrom": {"Si118": [0.71, 0.12, 1.06], "Si137": [-0.53, -0.76, -0.95], "O198": [-2.01, -0.09, -1.13], "O176": [2.14, 0.65, 0.56], "O159": [0.09, 1.32, 2.01], "O193": [-0.69, -2.35, -0.6], "O201": [0.12, -0.59, -2.46], "O194": [0.97, -1.18, 2.04], "Si140": [-0.89, 2.55, 2.46], "Si117": [-2.99, 0.78, -2.08], "O179": [1.65, 2.82, -1.79], "Si132": [-1.5, -3.44, 0.29], "O180": [-2.41, -2.62, 1.34], "O143": [-2.37, 1.87, 2.37], "Si121": [3.7, 1.05, 0.53], "O206": [-2.7, 2.34, -1.75], "Si116": [1.22, -1.76, 3.53]}}, "change of HSE06's formation energy in a cell of twice the area, eV": 0.0, "higher_forms_without_the_electronic_search": {"r²SCAN": [{"eV_higher": 3.12, "net_spin_moment_mu_B": 0, "new_bonds_angstrom": {"Si137–O188": 1.94}}]}}], "to_add_to_HSE06's_formation_energies_eV": {"with O from amorphous SiO₂ that is in equilibrium with the element Si": -4.29}, "charges_tried_and_not_held": {"r²SCAN": {"+2": "a hole lay in the stack's own filled states, wholly or in part"}}, "agreement_of_the_functionals": {"formation_energies_of_one_sign": "1 of 1"}, "run_times": ["r²SCAN relaxation in our DFT code, 9 runs (207 to 208 atoms): 37 to 365 s each on 16 vCPUs (AMD EPYC, AMD EPYC 9755, Intel Xeon).", "search of the defect's forms with the learned potential PET-MAD, 2 runs (207 atoms): 130 to 177 s each on 16 vCPUs (Intel Xeon).", "r²SCAN single point with a search for lower states in our DFT code, 2 runs (207 to 208 atoms): 95 to 97 s each on 16 vCPUs (AMD EPYC).", "r²SCAN rough single points on the proposed forms in our DFT code, 2 runs (207 atoms): 33 to 63 s each on 16 vCPUs (AMD EPYC).", "relaxations with a learned potential, and not DFT, 2 runs (207 atoms): 4 to 8 s each on one shared H100.", "HSE06 relaxation in our DFT code, 2 runs (207 to 208 atoms): 221 to 366 s each on 16 vCPUs (AMD EPYC, AMD EPYC 9755).", "HSE06 single point with a search for lower states in our DFT code (208 atoms): 34 s on one H100.", "HSE06 single point with a search for lower states in our DFT code (207 atoms): 554 s on 32 vCPUs (AMD EPYC).", "HISS single point with a search for lower states in our DFT code (207 atoms): 1,538 s on 32 vCPUs (Intel Xeon).", "HISS single point with a search for lower states in our DFT code (208 atoms): 58 s on one H200.", "TASK single point with a search for lower states in our DFT code, 2 runs (207 to 208 atoms): 91 to 103 s each on 16 vCPUs (AMD EPYC).", "HSE06 relaxation in our DFT code (416 atoms): 40 s on one H200.", "HSE06 relaxation in our DFT code (415 atoms): 1,315 s on 32 vCPUs (AMD EPYC)."]}